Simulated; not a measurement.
{"formula": "Co5Si", "space_group": "P4/mmm", "property": "Bader charges", "method": {"name": "r²SCAN, with Bader's analysis of the density", "program": "our DFT code", "known_error": "In our tests on over 100 crystals, our DFT code's and VASP's mean charges of an element differed by 0.01 e in the median, and by about 0.3 e at most, in perchlorates, where our DFT code's match a calculation with all the electrons."}, "notes": ["Sites are numbered by element in the order of the structure's list, and are given only where an element's atoms differ by 0.05 e or more.", "A Bader charge is not an oxidation state: in a salt it's usually smaller, and in an alloy it also counts how the atoms share the space.", "Our own script averages the atoms' charges, and gives any maximum of the density on a bond between two like atoms of a non-metal or metalloid to those atoms.", "Electrons between the atoms, as in an electride, count as an atom's unless the density has a maximum there.", "The remaining notes are on the crystal's structure and ground state.", "r²SCAN puts the magnetic metals Cr, Fe and Co too low in energy beside many of their compounds, so one that has been made can seem unstable, most of all where that element is among its competing phases.", "r²SCAN can give a metal moments that are too large, or that the real one lacks, and can choose the wrong order."], "structure": {"cell": {"a": 2.654, "c": 9.108}, "sites": [["Co", "1a", 0, 0, 0], ["Co", "2g", 0, 0, 0.3491], ["Co", "2h", 0.5, 0.5, 0.173], ["Si", "1d", 0.5, 0.5, 0.5]], "relaxed_in": "r²SCAN", "starting_structure": "a calculated one from the Alexandria database"}, "values": {"mean_charges_e": {"Co": -0.12, "Si": 0.59}, "charges_of_unlike_sites_e": {"Co1": -0.01, "Co2": -0.37, "Co3": 0.08}, "mean_basin_volumes_Å3": {"Co": 11.0, "Si": 9.4}}, "ground_state": {"method": "r²SCAN", "program": "our DFT code", "energy_above_hull_meV_per_atom": 58, "magnetic_order": "ferromagnetic"}, "run_times": {"this_property": ["Our DFT code, r²SCAN single point with Bader charges (6 atoms, 1,352 k-points, spin-polarised): 59 s on 4 vCPUs (AMD EPYC)."]}}